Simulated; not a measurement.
{"formula": "PbGaIO6", "space_group": "P312", "property": "refractive index and optical absorption", "method": {"name": "r²SCAN by independent particles, moved to HSE06's gap, without excitons, local fields, phonons or spin–orbit coupling", "program": "dft", "known_error": "In our tests on 54 crystals with direct gaps over 1.2 eV, it missed the refractive index measured below the gap by 3% on average, while Abbe numbers were about a quarter too high, and absorption near the edge was often only half the measured."}, "notes": ["If p, d or f levels of Pb and I form a band edge, spin–orbit coupling mixes them, which can shrink the spread between polarisations.", "The onsets share the error of HSE06's gap. In our tests on 31 oxides and halides of Zn, Cd, Ga, In, Ge, Sn or Sb, HSE06's gap was nearly always narrower than the measured one, by 0.55 eV on average.", "In our tests on five halides of Tl or Pb, HSE06's gap with the coupling was 0.4 to 1.0 eV narrower than the measured one.", "The remaining notes are on the crystal's structure and ground state.", "The gap in r²SCAN is typically 20 to 30% too narrow, by our tests."], "caution": "Some of these results are doubtful; see the notes after them.", "values": {"refractive_index_at_long_wavelengths": 2.01, "electronic_permittivity": 4.03, "refractive_index_at_589_nm": 2.07, "refractive_index_at_589_nm_by_polarisation": {"across c": 2.05, "along c": 2.09}, "birefringence_at_long_wavelengths": 0.024, "birefringence_at_589_nm": 0.036, "abbe_number": 22, "onset_of_direct_absorption_at_1_per_μm_eV": 3.54, "onset_above_band_gap_eV": 0.39, "onset_of_direct_absorption_at_10_per_μm_eV": 3.95, "direct_absorption_at_589_nm_per_μm": 0, "efficiency_of_an_ideal_solar_cell_0.5_μm_thick_by_direct_absorption_percent": 1.0}, "structure": {"cell": {"a": 5.153, "c": 5.437}, "sites": [["Pb", "1a", 0, 0, 0], ["Ga", "1d", "1/3", "2/3", 0.5], ["I", "1f", "2/3", "1/3", 0.5], ["O", "6l", 0.3861, 0.0137, 0.6976]], "relaxed_in": "r²SCAN", "starting_structure": "a calculated one from the Alexandria database"}, "ground_state": {"method": "r²SCAN", "program": "dft", "energy_above_hull_meV_per_atom": 0, "magnetic_order": "none"}, "notes_on_the_results": {"notes": ["Every transition is moved up by 0.84 eV, which makes the least direct gap 3.52 eV, as in HSE06. The band gap in HSE06 is 3.14 eV, and without phonons nothing is absorbed between the two.", "The transition across r²SCAN's least direct gap, at A, is allowed: its Kane energy 2|p|²/m is 2.13 eV, as a mean over polarisations (0.00 across c and 6.4 along c).", "Some polarisation reaches 1 per μm at 3.52 eV, and at 3.63 eV all of them do, a spread of 0.11 eV. By axis, it is first reached at 3.63 eV across c and 3.52 eV along c.", "Up to 11 eV, the mean ε₂, smoothed by 0.1 eV, has 6 peaks, of which the lowest in energy and the most prominent are 1.9 at 4.2 eV, 4.0 at 6.4 eV, 4.6 at 9.5 eV and 5.1 at 10.6 eV.", "Sunlight (AM1.5G) offers 1.2 mA/cm² above the band gap of 3.14 eV, of which a film 500 nm thick on a mirror, with no reflection at its front, absorbs 0.4 by direct transitions. With only the radiative loss of a perfect absorber with that gap, a film's efficiency would be 1.0%. With so indirect a gap a real film also absorbs with a phonon's help, as silicon does, and could be far more efficient.", "Spin–orbit coupling, which is left out, narrows the least direct gap by 0.18 eV, and may move the onsets by as much."]}, "run_times": {"this_property": ["HSE06 single point with band energies (9 atoms, 81 k-points, bands at 6 k-points): 41 s on 16 vCPUs (Intel Xeon).", "r²SCAN single point with independent-particle optics (9 atoms, 150 k-points, 75-point k-mesh for the optics, 68 bands, k·p interpolation between the k-points): 31 s on 4 vCPUs (Intel Xeon).", "r²SCAN single point with independent-particle optics (9 atoms, 150 k-points, 1 k-point for the optics, 15 empty bands): 15 s on 4 vCPUs (Intel Xeon).", "Together these used 14 vCPU-minutes."]}}